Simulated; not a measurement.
{"formula": "CdO", "space_group": "P3m1", "property": "orbital make-up of the electronic states", "method": {"name": "r²SCAN, with Löwdin's projections of the states", "program": "our DFT code", "known_error": "In our tests on 61 crystals, our DFT code and VASP agreed within 0.05 eV on a centre and 1 point on a share nine times in ten, but another choice of orbitals often changes a share by 10 to 60% of itself, and typically moves a centre by 0.1 eV, or by 0.3 for an early metal's d and 0.7 for a metal's p."}, "notes": ["Our DFT code projects the states on free atoms' orbitals, made orthogonal by Löwdin's method, and our own script averages over energy, so counts and shares are approximate.", "A shell's centre is the mean energy of the middle 80% of its filled states, over all its element's atoms, and its marks are the means around their 10% and 90% points. Its count includes its share of the bonds, so a formally empty shell has one too.", "What a shell has below the lowest energy that is counted, as in the 2s bands of N, O and F, is left out, so its count can be short.", "In our tests against measurement (in arXiv:1505.05245 and arXiv:2007.11150), r²SCAN put the d states of Zn and Cd 1.6 to 3.2 eV too high.", "Energies are from the valence-band top, and states are counted down to −12 eV, or −17 for Cd 4d. A shell may have gaps between its marks, so its centre is a mean and needn't be a level. Weight in a distant band can pull a mark far out, and the centre too.", "The shares of the highest filled and the lowest empty state are means over any states that are degenerate with them. Those within 0.3 eV can differ, since a flatter band nearby can outweigh that state.", "The remaining notes are on the crystal's structure and ground state.", "The gap of an oxide of Zn, Cd, In or tetravalent Sn in r²SCAN is often half the real one."], "caution": "Some of these results are doubtful; see the notes after them.", "values": {"filled_shells": {"Cd 4d": {"electrons_per_atom": 9.9, "centre_eV": -6.51, "lower_mark_eV": -7.1, "upper_mark_eV": -4.9}, "O 2p": {"electrons_per_atom": 5.3, "centre_eV": -1.97, "lower_mark_eV": -5.6, "upper_mark_eV": -0.6}}, "shares_within_0.3_eV_of_the_valence_band_top_percent": {"O 2p": 85, "Cd 4d": 13, "the rest": 2}, "shares_within_0.3_eV_of_the_conduction_band_bottom_percent": {"O 2p": 20, "Cd 4d": 2, "the rest": 78}, "shares_of_the_highest_filled_state_percent": {"O 2p": 85, "Cd 4d": 14, "the rest": 1}, "shares_of_the_lowest_empty_state_percent": {"O 2p": 3, "Cd 4d": 1, "the rest": 97}}, "structure": {"cell": {"a": 3.618, "c": 17.248}, "sites": [["Cd", "1a", 0, 0, 0], ["Cd", "1a", 0, 0, 0.3329], ["Cd", "1a", 0, 0, 0.6662], ["Cd", "1b", "1/3", "2/3", 0.1667], ["Cd", "1b", "1/3", "2/3", 0.4991], ["Cd", "1c", "2/3", "1/3", 0.8329], ["O", "1a", 0, 0, 0.2051], ["O", "1a", 0, 0, 0.5379], ["O", "1a", 0, 0, 0.8716], ["O", "1b", "1/3", "2/3", 0.0389], ["O", "1b", "1/3", "2/3", 0.3713], ["O", "1c", "2/3", "1/3", 0.7051]], "relaxed_in": "r²SCAN", "starting_structure": "a calculated one from the Alexandria database"}, "ground_state": {"method": "r²SCAN", "program": "our DFT code", "energy_above_hull_meV_per_atom": 84, "magnetic_order": "none"}, "notes_on_the_results": {"notes": ["At the conduction-band bottom the band is so light that few k-points lie near it, so the shares within 0.3 eV of it may be off by 10 points.", "The rest of the states lies in shells that aren't named, such as most elements' outer s, or in no orbital, as between the atoms. At the conduction-band bottom it is so large that the named shells are a poor description. Most metals' empty p shells aren't projected on, so their neighbours' counts and shares take in part of that weight.", "The remaining notes are on the crystal's structure and ground state.", "The crystal lies 84 meV per atom above another structure of this formula, a measured one (COD 9006671) in space group Fm-3m."]}, "run_times": {"this_property": ["Our DFT code, r²SCAN single point with density of states (12 atoms, 243 k-points, 1,296-point k-mesh for the density of states): 19 s on 16 vCPUs (AMD EPYC)."]}}